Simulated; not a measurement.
{"formula": "La2Co7", "space_group": "R-3m", "property": "relaxed structure and formation energy", "method": {"name": "r²SCAN", "program": "dft", "known_error": "On magnetic metals in our tests, it missed measured formation enthalpies by 0.08 eV per atom and volumes by 2% on average. Its competing phases and elements may have used one too. Put on one zero, their energies agreed within 0.13 meV per atom in nine of ten, but about one magnetic run in fifty ended in another state."}, "notes": ["A learned potential took the relaxation's first steps, and DFT finished it. No distortion of lower symmetry was looked for, except any that an order of spins or orbitals brings, so the crystal may be unstable against one.", "The hull is built from a list of measured and predicted phases of these elements, in the same method. Most of those were relaxed by a learned potential and then loosely by DFT, which in a few left the potential's cell as it was.", "In our tests the cohesive energies of 22 transition metals missed by 0.4 eV per atom on average, and a compound carries its elements' errors in proportion.", "The states at the Fermi level are averaged over about 0.1 eV.", "A label such as La1 counts that element's sites, in the structure's order.", "The formation energy is relative to double hcp La and ferromagnetic fcc Co (lower in r²SCAN than its usual form).", "r²SCAN puts the magnetic metals Cr, Fe and Co too low in energy beside many of their compounds, so one that has been made can seem unstable, most of all where that element is among its competing phases. In our tests, the formation energies of CoSb, Co₂P, Zr₂Co, HfCo₂, FeGe, FeSi and Cr₃Si lay about 0.1 to 0.2 eV per atom above measured ones, but those of Pt's alloys with Cr or Fe (CrPt₃, FePt, FePt₃ and Fe₃Pt) lay about as far below.", "r²SCAN can give a metal moments that are too large, or that the real one lacks, and can choose the wrong order."], "values": {"formation_energy_eV_per_atom": 0.058, "energy_above_hull_meV_per_atom": 91, "cohesive_energy_eV_per_atom": 4.49, "band_gap_eV": 0.0, "states_at_fermi_level_per_eV_per_atom": 0.9, "unenhanced_sommerfeld_coefficient_mJ_per_K2_per_mol_of_atoms": 2.11, "density_g_per_cm3": 8.25, "volume_Å3_per_atom": 15.44, "magnetic_order": "ferromagnetic", "kind_of_order_is_decided_in_this_method": true, "net_moment_μB_per_formula_unit": 9.66, "dimensions_of_bonding": 3, "is_polar": false, "nearest_neighbours_Å": {"Co–Co": 2.34, "La–Co": 2.98}, "neighbours": {"La1": "12 Co (6 at 3.03, 3 at 3.04 and 3 at 3.19 Å) and 4 La (3 at 3.21 and 1 at 3.59 Å)", "La2": "18 Co at 2.98 to 3.26 Å and 2 La at 3.59 and 3.70 Å", "Co1": "6 Co at 2.59 Å and 6 La at 3.04 Å [icosahedron]", "Co2": "9 Co (3 at 2.34, 3 at 2.48 and 3 at 3.00 Å) and 3 La at 2.98 Å", "Co3": "9 Co (3 at 2.35, 3 at 2.58 and 3 at 3.00 Å) and 3 La at 2.99 Å", "Co4": "8 Co (2 at 2.34 and 6 at 2.58 Å) and 4 La at 3.17 Å [icosahedron]", "Co5": "7 Co at 2.35 to 2.73 Å and 5 La (2 at 3.03, 1 at 3.19 and 2 at 3.26 Å) [icosahedron]"}, "lowest_mixture_of_other_formulas": [{"formula": "LaCo3", "space_group": "R-3m", "share_of_atoms": 0.844, "formation_energy_eV_per_atom": -0.036, "structure_is_from": "Alexandria"}, {"formula": "LaCo13", "space_group": "Fm-3c", "share_of_atoms": 0.156, "formation_energy_eV_per_atom": -0.012, "structure_is_from": "the Materials Project"}], "energy_above_that_mixture_meV_per_atom": 91}, "measured": ["Measured on La2Co7 (P63/mmc): saturation moment per atom 0.733 μB."], "structure": {"cell": {"a": 5.161, "c": 36.141}, "sites": [["La", "6c", 0, 0, 0.3497], ["La", "6c", 0, 0, 0.4489], ["Co", "3a", 0, 0, 0], ["Co", "6c", 0, 0, 0.1169], ["Co", "6c", 0, 0, 0.2249], ["Co", "9d", 0.5, 0, 0.5], ["Co", "18h", 0.1568, 0.8432, 0.9397]], "relaxed_in": "r²SCAN", "before_relaxation": {"source": "a calculated one from the Materials Project", "space_group": "R-3m", "cell": {"a": 5.031, "c": 37.133}, "sites": [["La", "6c", 0, 0, 0.3516], ["La", "6c", 0, 0, 0.4483], ["Co", "3a", 0, 0, 0], ["Co", "6c", 0, 0, 0.1127], ["Co", "6c", 0, 0, 0.2216], ["Co", "9d", 0.5, 0, 0.5], ["Co", "18h", 0.1653, 0.8347, 0.9407]]}}, "notes_on_the_results": {"notes": ["Another structure of this formula, one built by analogy with a form of La₂Ni₇, in space group P6_3/mmc, lies 6 meV per atom above the crystal.", "The relaxed crystal is itself among the listed phases, one from the Materials Project, and the Materials Project or the COD lists a sample in its space group."]}, "run_times": {"relaxation_and_ground_state": ["r²SCAN single point, 5 runs (18 atoms, spin-polarised): from 43 s (49 k-points) to 2.4 min (200 k-points, light settings) on 4 vCPUs, summing to 7.4 min.", "r²SCAN single point, 6 runs (18 atoms, 200 k-points, spin-polarised, light settings): 97 s to 9.8 min each on 16 vCPUs, summing to 25 min.", "r²SCAN single point (18 atoms, 200 k-points, spin-polarised, light settings): 2.5 min on one H100 GPU.", "r²SCAN relaxation, 3 runs (spin-polarised): from 25 s (18 atoms, 147 k-points, 8 steps) to 75 s (18 atoms, 169 k-points, 8 steps) on 16 vCPUs (AMD EPYC), summing to 2.9 min.", "r²SCAN relaxation (18 atoms, 169 k-points, spin-polarised, 4 steps): 4 s on one H100 GPU.", "r²SCAN single point, 5 runs (18 atoms): from 33 s (200 k-points, light settings) to 80 s (392 k-points, spin-polarised) on 4 vCPUs, summing to 4.7 min.", "r²SCAN single point, 3 runs (spin-polarised): from 78 s (18 atoms, 392 k-points) to 3.4 min (36 atoms, 196 k-points) on 16 vCPUs, summing to 6.2 min.", "r²SCAN single point (36 atoms, 100 k-points, spin-polarised, light settings): 4 s on one H100 GPU.", "r²SCAN single point, with its SCF unconverged, 7 runs (18 atoms, 200 k-points, spin-polarised, light settings): 4.5 to 9.7 min each on 4 vCPUs, summing to 49 min.", "r²SCAN relaxation (18 atoms, 147 k-points, spin-polarised, 2 steps): 75 s on 16 vCPUs (AMD EPYC).", "r²SCAN single point with band energies (18 atoms, 392 k-points, bands at 88 k-points, spin-polarised): 95 s on 4 vCPUs (AMD EPYC 9R45).", "Together these used 14 vCPU-hours and 2.7 min of an H100."]}}